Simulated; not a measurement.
{"series": "Responses to fields and strains: Fluorite oxides with 12 Ti on cation sites, in a cell of 32 formula units, stress-free", "what_changes": "the host", "about": "These values are gathered from the members' own records, and the series may have further members that aren't given here. A pair of members is compared in the methods that have both. The methods disagree on it if two put it in opposite orders, each by more than any stated margin, and it's otherwise too close to tell if one is within that margin. Signs are counted likewise. A percentage is null where the mean size is within the margin. Agreement between methods doesn't show that they're right.", "quantities": [{"quantity": "the tetragonal phase's mean static permittivity", "methods_and_checks": ["DFT, for one domain at 0 K, from structures that the learned potential PET-MAD proposed. Each functional has its own relaxations. Against measurements, the static permittivity of stress-free cells in r²SCAN+rVV10 had errors of −31 to +145% (8 values) in HfO2 and its alloys and −11 to +27% (6 values) in ZrO2 and its alloys."], "members": [{"member": "Hf0.5Zr0.5O2", "note": "In every method the tetragonal cell has distorted with the cell's own period, and only 50 to 65% of the Hf and Zr that could have eight bonds keep them. That can halve its permittivity.", "r²SCAN+rVV10": 45.6, "r²SCAN": 46.5, "PBEsol": 45.1, "LDA": 44.7}, {"member": "HfO2", "note": "No value in r²SCAN+rVV10. It relaxed to a structure nearer to the Pbcn phase."}, {"member": "ZrO2", "note": "In every method the tetragonal cell has distorted with the cell's own period, and only 60 to 65% of the Hf and Zr that could have eight bonds keep them. That can halve its permittivity.", "r²SCAN+rVV10": 43.6, "r²SCAN": 44.9, "PBEsol": 46.5, "LDA": 44.7, "HSE06": 43.6}], "agreement": {"margin": 0.4, "all methods": {"on_each_member's_sign": {"agree": 2, "disagree": 0}, "on_each_pair's_order": {"agree": 0, "disagree": 1}}, "r²SCAN against r²SCAN+rVV10": {"on_each_member's_sign": {"agree": 2, "disagree": 0}, "on_each_pair's_order": {"agree": 1, "disagree": 0}, "mean_difference": 1.1, "mean_absolute_difference_as_percent_of_the_mean_size": 2.5, "mean_absolute_difference_in_changes_between_members_as_percent_of_their_mean_size": 20.0}, "PBEsol against r²SCAN+rVV10": {"on_each_member's_sign": {"agree": 2, "disagree": 0}, "on_each_pair's_order": {"agree": 0, "disagree": 1}, "mean_difference": 1.2, "mean_absolute_difference_as_percent_of_the_mean_size": 3.8, "mean_absolute_difference_in_changes_between_members_as_percent_of_their_mean_size": 170.0}, "LDA against r²SCAN+rVV10": {"on_each_member's_sign": {"agree": 2, "disagree": 0}, "on_each_pair's_order": {"agree": 0, "disagree": 0, "too_close_to_tell": 1}, "mean_difference": 0.1, "mean_absolute_difference_as_percent_of_the_mean_size": 2.2, "mean_absolute_difference_in_changes_between_members_as_percent_of_their_mean_size": 100.0}}}, {"quantity": "the monoclinic phase's mean static permittivity", "methods_and_checks": ["DFT, for one domain at 0 K, from structures that the learned potential PET-MAD proposed. Each functional has its own relaxations. Against measurements, the static permittivity of stress-free cells in r²SCAN+rVV10 had errors of −31 to +145% (8 values) in HfO2 and its alloys and −11 to +27% (6 values) in ZrO2 and its alloys."], "members": [{"member": "Hf0.5Zr0.5O2", "r²SCAN+rVV10": 24.8, "r²SCAN": 25.9, "PBEsol": 24.9, "LDA": 23.7, "HSE06": 23.5}, {"member": "HfO2", "r²SCAN+rVV10": 23.5, "r²SCAN": 24.2, "PBEsol": 24.0, "LDA": 22.9, "HSE06": 23.8}, {"member": "ZrO2", "r²SCAN+rVV10": 27.3, "r²SCAN": 25.7, "PBEsol": 25.9, "LDA": 24.5, "HSE06": 24.3}], "agreement": {"margin": 0.2, "all methods": {"on_each_member's_sign": {"agree": 3, "disagree": 0}, "on_each_pair's_order": {"agree": 1, "disagree": 1, "too_close_to_tell": 1}}, "r²SCAN against r²SCAN+rVV10": {"on_each_member's_sign": {"agree": 3, "disagree": 0}, "on_each_pair's_order": {"agree": 2, "disagree": 0, "too_close_to_tell": 1}, "mean_difference": 0.0667, "mean_absolute_difference_as_percent_of_the_mean_size": 4.5, "mean_absolute_difference_in_changes_between_members_as_percent_of_their_mean_size": 71.1}, "PBEsol against r²SCAN+rVV10": {"on_each_member's_sign": {"agree": 3, "disagree": 0}, "on_each_pair's_order": {"agree": 3, "disagree": 0}, "mean_difference": -0.267, "mean_absolute_difference_as_percent_of_the_mean_size": 2.6, "mean_absolute_difference_in_changes_between_members_as_percent_of_their_mean_size": 50.0}, "LDA against r²SCAN+rVV10": {"on_each_member's_sign": {"agree": 3, "disagree": 0}, "on_each_pair's_order": {"agree": 3, "disagree": 0}, "mean_difference": -1.5, "mean_absolute_difference_as_percent_of_the_mean_size": 6.0, "mean_absolute_difference_in_changes_between_members_as_percent_of_their_mean_size": 57.9}, "HSE06 against r²SCAN+rVV10": {"on_each_member's_sign": {"agree": 3, "disagree": 0}, "on_each_pair's_order": {"agree": 2, "disagree": 1}, "mean_difference": -1.33, "mean_absolute_difference_as_percent_of_the_mean_size": 6.1, "mean_absolute_difference_in_changes_between_members_as_percent_of_their_mean_size": 86.8}}}]}